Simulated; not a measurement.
{"material": "Cu(001) on LaB₆(111) (calcium hexaboride structure)", "family": "metal films on borides", "design": {"metal": "Cu(001)", "substrate": "LaB6(111)"}, "interface": "Cu(001) on LaB₆(111) (calcium hexaboride structure)", "metal_structure": "fcc", "model": "A clean film on a clean face, at 0 K. It is strained to a common cell with at least six of its atoms to a layer, and never to a smaller one or a multiple of that, even where the two lattices match, so it usually meets the face at many different sites. The work of adhesion is the work to part them, or twice the metal's surface energy if that is less. The contact angle follows from it by the Young–Dupré equation.", "method": "r²SCAN+rVV10 with PAW at 450 eV, in the DFT code. The learned potential PET-MAD searched for the face's reconstruction and the film's placing, and DFT relaxed the lowest that it found, with the ceramic's lower half held and the film's outer layers rigid. There is no dipole correction. Each material's crystal and surface energy, and an insulator's band edges, were calculated once beforehand, and aren't among this design's timed runs.", "check_against_measurements": {"summary": "The work of adhesion was compared with published wetting, mostly read at second hand (Samsonov 1973, Passerone 2006 and 2007, and others). Nearly all is of liquid drops, whose works were divided by 0.78, the median ratio of the liquids' measured tensions to the calculated surface energies. On 18 pairs, changes were 1.21 J/m² off, against 1.36 for predicting none. All 18 were calculated to wet fully, though 13 were measured at over 90°, perhaps on oxidised faces. Each value is then twice the metal's surface energy, whatever the substrate. With one disputed pair, Cu on TiB₂, the method is no better than predicting no change. The height is unchecked. Those pairs are all on TiB₂, ZrB₂ and HfB₂, so the other borides are unchecked, as are films of Sb, Bi and compounds.", "properties": {"work of adhesion": {"bar": "missed, with an error in a change of 1.21 J/m² where at most 0.45 was allowed, and 55% of signs right where 80% were needed", "least_change_taken_as_resolved": "1.3 J/m²"}}}, "work_of_adhesion_J_per_m2": 2.29, "work_to_part_J_per_m2": 2.29, "work_to_part_before_sides_relax_J_per_m2": 2.79, "work_to_part_by_PET_MAD_J_per_m2": 1.77, "given_back_as_sides_relax_J_per_m2": {"film": 0.18, "ceramic": 0.33}, "contact_angle_degrees": 82, "metal_surface_energy_J_per_m2": 2.02, "ceramic_surface_energy_mean_of_both_faces_J_per_m2": 1.83, "first_layer_above_highest_ceramic_atom_angstrom": 1.62, "first_layer_to_nearest_ceramic_atom": {"Cu–B": {"least_angstrom": 2.03, "mean_angstrom": 2.26, "film_atoms": 14, "film_atoms_near_the_least": 12, "near_means_within_angstrom": 0.35}, "Cu–La": {"least_angstrom": 2.81, "mean_angstrom": 3.19, "film_atoms": 14, "film_atoms_near_the_least": 8, "near_means_within_angstrom": 0.35}}, "in_the_top_angstrom_of_a_cell_of_the_bare_face": "6 B and 1 La", "area_angstrom2": 89.4, "film_principal_strains": [0.0461, -0.0377], "angle_as_laid_between_film_shortest_in_plane_bond_and_face_shortest_repeat_degrees": 0.0, "k_mesh": [5, 2, 1], "crystals": ["LaB₆ is indexed in Pm-3m, with a = 4.147 Å, as DFT relaxed it. It started from the Crystallography Open Database's entry 2104747, which PET-MAD relaxed first."], "structure_relaxed_by_PET_MAD": {"cell_angstrom": [[5.864, 0.0, 0.0], [2.932, 15.236, 0.0], [0.0, 0.0, 26.244]], "elements": ["B", "B", "B", "B", "B", "B", "B", "B", "B", "La", "La", "La", "B", "B", "B", "B", "B", "B", "B", "B", "B", "B", "B", "B", "B", "B", "B", "B", "B", "B", "La", "La", "La", "B", "B", "B", "B", "B", "B", "B", "B", "B", "B", "B", "B", "B", "B", "B", "B", "B", "B", "La", "La", "La", "B", "B", "B", "B", "B", "B", "B", "B", "B", "B", "B", "B", "B", "B", "B", "B", "B", "B", "La", "La", "La", "B", "B", "B", "B", "B", "B", "B", "B", "B", "Cu", "Cu", "Cu", "Cu", "Cu", "Cu", "Cu", "Cu", "Cu", "Cu", "Cu", "Cu", "Cu", "Cu", "Cu", "Cu", "Cu", "Cu", "Cu", "Cu", "Cu", "Cu", "Cu", "Cu", "Cu", "Cu", "Cu", "Cu", "Cu", "Cu", "Cu", "Cu", "Cu", "Cu", "Cu", "Cu", "Cu", "Cu", "Cu", "Cu", "Cu", "Cu", "Cu", "Cu", "Cu", "Cu", "Cu", "Cu", "Cu", "Cu", "Cu", "Cu", "Cu", "Cu", "Cu", "Cu"], "positions_angstrom": [[3.741, 4.613, 5.5], [6.673, 9.692, 5.5], [3.741, 14.77, 5.5], [5.865, 0.933, 5.501], [2.933, 6.012, 5.501], [5.865, 11.091, 5.501], [2.125, 4.612, 5.502], [5.057, 9.691, 5.502], [7.989, 14.77, 5.502], [2.932, 1.693, 5.956], [5.864, 6.772, 5.956], [2.932, 11.85, 5.956], [4.993, 3.889, 6.272], [2.061, 8.968, 6.272], [4.993, 14.047, 6.272], [5.864, 2.379, 6.272], [2.932, 7.458, 6.272], [5.864, 12.537, 6.272], [0.872, 3.889, 6.273], [3.804, 8.968, 6.273], [6.736, 14.047, 6.273], [0.881, 2.876, 7.732], [3.814, 7.955, 7.732], [6.746, 13.034, 7.732], [5.864, 4.404, 7.731], [2.932, 9.483, 7.731], [5.864, 14.561, 7.731], [4.982, 2.877, 7.731], [2.05, 7.955, 7.731], [4.982, 13.034, 7.731], [2.934, 15.234, 8.316], [2.934, 5.076, 8.316], [5.866, 10.155, 8.316], [2.052, 2.201, 8.723], [4.984, 7.28, 8.723], [7.917, 12.358, 8.723], [2.932, 0.677, 8.723], [5.864, 5.756, 8.723], [2.932, 10.834, 8.723], [3.812, 2.201, 8.723], [6.744, 7.28, 8.723], [3.812, 12.358, 8.723], [3.815, 1.19, 10.15], [6.75, 6.264, 10.164], [3.812, 11.34, 10.178], [2.929, 2.712, 10.156], [5.879, 7.794, 10.167], [2.923, 12.864, 10.17], [2.056, 1.174, 10.167], [4.989, 6.269, 10.174], [7.921, 11.346, 10.172], [5.865, 3.377, 10.811], [2.948, 8.434, 10.833], [5.83, 13.541, 10.834], [4.988, 0.522, 11.141], [2.061, 5.584, 11.172], [5.001, 10.669, 11.199], [2.938, 4.066, 11.16], [5.908, 9.153, 11.178], [2.904, 14.219, 11.172], [0.872, 0.487, 11.173], [3.81, 5.586, 11.185], [6.753, 10.679, 11.185], [3.807, 4.542, 12.635], [6.79, 9.657, 12.648], [3.737, 14.715, 12.659], [5.842, 1.02, 12.609], [2.918, 6.057, 12.673], [5.877, 11.184, 12.665], [2.041, 4.548, 12.612], [5.016, 9.616, 12.62], [7.845, 14.755, 12.588], [2.926, 1.729, 12.888], [5.905, 6.722, 12.905], [2.917, 11.856, 12.952], [4.995, 3.859, 13.626], [2.13, 8.975, 13.615], [4.901, 14.054, 13.71], [5.887, 2.372, 13.591], [2.939, 7.416, 13.707], [5.849, 12.566, 13.661], [0.867, 3.864, 13.614], [3.842, 8.863, 13.512], [6.614, 14.135, 13.539], [7.035, 8.107, 15.329], [4.532, 7.115, 15.361], [8.203, 5.92, 15.236], [8.01, 11.291, 15.603], [5.711, 10.313, 15.014], [9.26, 9.292, 15.443], [9.123, 14.637, 15.16], [6.94, 13.387, 15.407], [10.391, 12.51, 15.362], [10.151, 17.839, 15.321], [7.834, 16.836, 15.342], [11.487, 15.475, 15.318], [8.828, 20.097, 15.334], [12.44, 18.976, 15.327], [8.749, 7.515, 17.19], [6.428, 6.469, 17.104], [4.151, 5.368, 17.114], [9.864, 10.838, 17.173], [7.489, 9.663, 17.221], [5.233, 8.686, 17.093], [10.904, 14.066, 17.216], [8.631, 13.032, 17.164], [6.238, 11.851, 17.181], [11.894, 17.296, 17.093], [9.63, 16.206, 17.09], [7.36, 15.159, 17.114], [10.664, 19.527, 17.102], [8.359, 18.42, 17.183], [6.999, 8.081, 18.964], [4.695, 6.992, 18.964], [8.255, 5.904, 18.964], [8.046, 11.345, 18.964], [5.742, 10.257, 18.964], [9.302, 9.169, 18.964], [9.093, 14.61, 18.964], [6.789, 13.522, 18.964], [10.35, 12.434, 18.964], [10.14, 17.875, 18.964], [7.836, 16.787, 18.964], [11.397, 15.699, 18.964], [8.884, 20.052, 18.964], [12.444, 18.964, 18.964], [8.779, 7.536, 20.744], [6.475, 6.448, 20.744], [4.171, 5.36, 20.744], [9.826, 10.801, 20.744], [7.522, 9.713, 20.744], [5.218, 8.625, 20.744], [10.873, 14.066, 20.744], [8.57, 12.978, 20.744], [6.266, 11.89, 20.744], [11.921, 17.331, 20.744], [9.617, 16.243, 20.744], [7.313, 15.154, 20.744], [10.664, 19.508, 20.744], [8.36, 18.419, 20.744]]}, "structure_relaxed_by_DFT": {"cell_angstrom": [[5.864, 0.0, 0.0], [2.932, 15.236, 0.0], [0.0, 0.0, 26.244]], "elements": ["B", "B", "B", "B", "B", "B", "B", "B", "B", "La", "La", "La", "B", "B", "B", "B", "B", "B", "B", "B", "B", "B", "B", "B", "B", "B", "B", "B", "B", "B", "La", "La", "La", "B", "B", "B", "B", "B", "B", "B", "B", "B", "B", "B", "B", "B", "B", "B", "B", "B", "B", "La", "La", "La", "B", "B", "B", "B", "B", "B", "B", "B", "B", "B", "B", "B", "B", "B", "B", "B", "B", "B", "La", "La", "La", "B", "B", "B", "B", "B", "B", "B", "B", "B", "Cu", "Cu", "Cu", "Cu", "Cu", "Cu", "Cu", "Cu", "Cu", "Cu", "Cu", "Cu", "Cu", "Cu", "Cu", "Cu", "Cu", "Cu", "Cu", "Cu", "Cu", "Cu", "Cu", "Cu", "Cu", "Cu", "Cu", "Cu", "Cu", "Cu", "Cu", "Cu", "Cu", "Cu", "Cu", "Cu", "Cu", "Cu", "Cu", "Cu", "Cu", "Cu", "Cu", "Cu", "Cu", "Cu", "Cu", "Cu", "Cu", "Cu", "Cu", "Cu", "Cu", "Cu", "Cu", "Cu"], "positions_angstrom": [[3.741, 4.613, 5.5], [6.673, 9.692, 5.5], [3.741, 14.77, 5.5], [5.865, 0.933, 5.501], [2.933, 6.012, 5.501], [5.865, 11.091, 5.501], [2.125, 4.612, 5.502], [5.057, 9.691, 5.502], [7.989, 14.77, 5.502], [2.932, 1.693, 5.956], [5.864, 6.772, 5.956], [2.932, 11.85, 5.956], [4.993, 3.889, 6.272], [2.061, 8.968, 6.272], [4.993, 14.047, 6.272], [5.864, 2.379, 6.272], [2.932, 7.458, 6.272], [5.864, 12.537, 6.272], [0.872, 3.889, 6.273], [3.804, 8.968, 6.273], [6.736, 14.047, 6.273], [0.881, 2.876, 7.732], [3.814, 7.955, 7.732], [6.746, 13.034, 7.732], [5.864, 4.404, 7.731], [2.932, 9.483, 7.731], [5.864, 14.561, 7.731], [4.982, 2.877, 7.731], [2.05, 7.955, 7.731], [4.982, 13.034, 7.731], [2.934, 15.234, 8.316], [2.934, 5.076, 8.316], [5.866, 10.155, 8.316], [2.052, 2.201, 8.723], [4.984, 7.28, 8.723], [7.917, 12.358, 8.723], [2.932, 0.677, 8.723], [5.864, 5.756, 8.723], [2.932, 10.834, 8.723], [3.812, 2.201, 8.723], [6.744, 7.28, 8.723], [3.812, 12.358, 8.723], [3.816, 1.19, 10.152], [6.75, 6.26, 10.165], [3.816, 11.341, 10.173], [2.93, 2.715, 10.159], [5.876, 7.794, 10.167], [2.927, 12.867, 10.168], [2.05, 1.174, 10.167], [4.98, 6.267, 10.173], [7.915, 11.343, 10.169], [5.861, 3.384, 10.665], [2.943, 8.461, 10.685], [5.849, 13.553, 10.689], [4.985, 0.524, 11.131], [2.053, 5.588, 11.158], [4.989, 10.672, 11.174], [2.937, 4.061, 11.149], [5.897, 9.147, 11.16], [2.91, 14.214, 11.158], [0.878, 0.489, 11.156], [3.81, 5.595, 11.169], [6.748, 10.678, 11.163], [3.809, 4.546, 12.61], [6.776, 9.654, 12.62], [3.748, 14.716, 12.634], [5.843, 1.028, 12.583], [2.91, 6.067, 12.645], [5.865, 11.194, 12.629], [2.033, 4.549, 12.589], [4.989, 9.615, 12.583], [7.846, 14.75, 12.566], [2.908, 1.723, 12.868], [5.886, 6.728, 12.883], [2.894, 11.841, 12.932], [4.997, 3.863, 13.594], [2.115, 8.971, 13.576], [4.909, 14.049, 13.671], [5.88, 2.381, 13.56], [2.92, 7.423, 13.673], [5.842, 12.572, 13.613], [0.86, 3.867, 13.584], [3.811, 8.869, 13.465], [6.615, 14.123, 13.506], [7.052, 8.099, 15.297], [4.53, 7.122, 15.342], [8.212, 5.904, 15.21], [8.039, 11.295, 15.59], [5.772, 10.326, 14.918], [9.279, 9.299, 15.408], [9.114, 14.653, 15.105], [6.944, 13.375, 15.378], [10.398, 12.516, 15.331], [10.15, 17.842, 15.292], [7.823, 16.842, 15.309], [11.491, 15.458, 15.292], [8.828, 20.105, 15.305], [12.443, 18.97, 15.3], [8.753, 7.517, 17.154], [6.437, 6.473, 17.064], [4.158, 5.37, 17.076], [9.88, 10.841, 17.132], [7.497, 9.662, 17.179], [5.244, 8.695, 17.047], [10.904, 14.063, 17.18], [8.639, 13.042, 17.121], [6.246, 11.847, 17.138], [11.893, 17.295, 17.053], [9.633, 16.206, 17.048], [7.36, 15.161, 17.075], [10.665, 19.524, 17.068], [8.359, 18.42, 17.148], [7.003, 8.082, 18.909], [4.699, 6.993, 18.909], [8.26, 5.905, 18.909], [8.05, 11.347, 18.909], [5.746, 10.258, 18.909], [9.307, 9.17, 18.909], [9.097, 14.612, 18.909], [6.793, 13.523, 18.909], [10.354, 12.435, 18.909], [10.144, 17.876, 18.909], [7.841, 16.788, 18.909], [11.401, 15.7, 18.909], [8.888, 20.053, 18.909], [12.448, 18.965, 18.909], [8.783, 7.538, 20.69], [6.479, 6.449, 20.69], [4.175, 5.361, 20.69], [9.83, 10.802, 20.69], [7.526, 9.714, 20.69], [5.223, 8.626, 20.69], [10.878, 14.067, 20.69], [8.574, 12.979, 20.69], [6.27, 11.891, 20.69], [11.925, 17.332, 20.69], [9.621, 16.244, 20.69], [7.317, 15.156, 20.69], [10.668, 19.509, 20.69], [8.364, 18.421, 20.69]]}, "notes_on_the_results": {"warnings": ["The ceramic's top, from which the height is taken, is at its highest B, and 0.28 Å above the bare face's. Of the atoms in its outer 1 Å, 8 of 18 B have risen by 0.12 to 0.29 Å. The rest have kept their heights within 0.1 Å."]}, "run_times": ["search of a film's placings with PET-MAD (140 atoms): 84 s on 16 vCPUs (AMD EPYC).", "r²SCAN+rVV10 relaxation of a slab, 5 runs (56 to 140 atoms): 40 to 629 s each on 16 vCPUs (AMD EPYC, Intel Xeon)."]}